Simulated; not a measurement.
{"formula": "OsCl6", "space_group": "P-31m", "property": "relaxed structure and formation energy", "method": {"name": "r²SCAN+rVV10", "program": "dft", "known_error": "On crystals of molecules or chains in our tests, it missed measured formation enthalpies by 0.07 eV per atom and volumes by 3% on average. Its competing phases and elements may have used any of our builds. Put on one zero, their energies agreed within 0.13 meV per atom in nine of ten, but about one magnetic run in fifty ended in another state."}, "notes": ["The values with spin–orbit coupling rest on a further run, with no atom moved and the spins started along c. All the others leave it out.", "The hull is built from a list of measured and predicted phases of these elements, in the same method. Most of those were relaxed by a learned potential and then loosely by DFT, which in a few left the potential's cell as it was.", "In our tests the cohesive energies of 22 transition metals missed by 0.4 eV per atom on average, and a compound carries its elements' errors in proportion.", "The states at the Fermi level are averaged over about 0.1 eV.", "The cohesive energy is relative to free atoms, and not to free molecules.", "The formation energy is relative to hcp Os and Cl₂ molecules.", "The crystal's molecules are separate and have unpaired electrons, so the run could miss a gap that needs those to stay on their own molecules, or the molecules to distort or pair up.", "Without a U, r²SCAN+rVV10 can turn an insulating oxide or halide with moments into a metal.", "The magnetic orders were compared without spin–orbit coupling, which is strong on Os, and can change which is lowest.", "r²SCAN+rVV10 can give a metal moments that are too large, or that the real one lacks, and can choose the wrong order."], "caution": "Some of these results are doubtful; see the notes after them.", "values": {"formation_energy_eV_per_atom": -0.582, "energy_above_hull_meV_per_atom": 25, "cohesive_energy_eV_per_atom": 2.94, "band_gap_eV": 0.0, "states_at_fermi_level_per_eV_per_atom": 0.43, "unenhanced_sommerfeld_coefficient_mJ_per_K2_per_mol_of_atoms": 1.02, "density_g_per_cm3": 4.09, "volume_Å3_per_atom": 23.35, "magnetic_order": "ferromagnetic", "kind_of_order_is_decided_in_this_method": true, "net_moment_μB_per_formula_unit": 2.0, "formation_energy_with_spin_orbit_eV_per_atom": -0.587, "band_gap_with_spin_orbit_eV": 0.0, "states_at_fermi_level_with_spin_orbit_per_eV_per_atom": 0.48, "dimensions_of_bonding": 0, "is_polar": false, "nearest_neighbours_Å": {"Os–Cl": 2.28}, "neighbours": {"Os": "6 Cl at 2.28 Å [OsCl₆ octahedron]", "Cl": "1 Os at 2.28 Å"}, "lowest_mixture_of_other_formulas": [{"formula": "OsCl5", "space_group": "P-1", "share_of_atoms": 0.857, "formation_energy_eV_per_atom": -0.674, "structure_is_from": "OQMD"}, {"formula": "Cl2", "space_group": "Cmce", "share_of_atoms": 0.143, "formation_energy_eV_per_atom": -0.207, "structure_is_from": "the Materials Project"}], "energy_above_that_mixture_meV_per_atom": 25}, "structure": {"cell": {"a": 5.922, "c": 5.383}, "sites": [["Os", "1a", 0, 0, 0], ["Cl", "6k", 0.3146, 0, 0.2439]], "relaxed_in": "r²SCAN+rVV10", "before_relaxation": {"source": "a calculated one, made by putting other elements into a structure from the Materials Project or the Crystallography Open Database and relaxing it with the learned potential PET-OMat", "space_group": "P-31m", "cell": {"a": 6.262, "c": 5.771}, "sites": [["Os", "1a", 0, 0, 0], ["Cl", "6k", 0.2986, 0, 0.2292]]}}, "notes_on_the_results": {"notes": ["DFT reaches this structure both by itself and after a learned potential has taken the relaxation's first steps. No distortion of lower symmetry was looked for, except any that an order of spins or orbitals brings, so the crystal may be unstable against one.", "The strongest bonds, judged by their lengths, form separate OsCl₆ groups, and the shortest contact between those is Cl–Cl at 3.33 Å.", "Another structure of this formula, one built by analogy with a form of ReCl₆, in space group R-3, lies 2 meV per atom above the crystal, which counts as a tie, and has nearly the same volume.", "The Os ions lie on a symmetry axis and, by a rough count from the net moment, may have their d level partly filled. Uniform strains that split it led to no clearly lower state, but no run started from a Jahn–Teller distortion that alternates from ion to ion. So r²SCAN+rVV10 could have missed a gap that needs such a distortion, or an order of the orbitals or charges."]}, "run_times": {"relaxation_and_ground_state": ["r²SCAN+rVV10 single point, 10 runs: from 6 s (7 atoms, 150 k-points, light settings) to 26 s (7 atoms, 200 k-points, spin-polarised, light settings) on 4 vCPUs (Intel Xeon), summing to 2.0 min.", "r²SCAN+rVV10 single point, 3 runs (spin-polarised, light settings): from 7 s to 10 s (both of those: 14 atoms, 96 k-points) on 16 vCPUs (Intel Xeon), summing to 25 s.", "r²SCAN+rVV10 relaxation, 6 runs (spin-polarised): from 6 s (7 atoms, 96 k-points, 5 steps) to 56 s (14 atoms, 324 k-points, 5 steps) on 16 vCPUs (Intel Xeon), summing to 2.1 min.", "r²SCAN+rVV10 single point with band energies, 3 runs (7 atoms, 648 k-points, spin-polarised): from 9 s (bands at 21 k-points) to 22 s (bands at 176 k-points) on 16 vCPUs (Intel Xeon), summing to 43 s.", "r²SCAN+rVV10 single point with density of states (7 atoms, 150 k-points, 1,200-point k-mesh for the density of states, spin-polarised): 6 s on 16 vCPUs (Intel Xeon).", "r²SCAN+rVV10+SOC single point with density of states (7 atoms, 150 k-points, 1,200-point k-mesh for the density of states): 15 s on 16 vCPUs (Intel Xeon).", "Together these used 66 vCPU-minutes."]}}